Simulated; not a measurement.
{"formula": "RbNa2BO3", "space_group": "Pmmn", "property": "refractive index and optical absorption", "method": {"name": "r²SCAN by independent particles, moved to HSE06's gap, without excitons, local fields, phonons or spin–orbit coupling", "program": "dft", "known_error": "In our tests on 54 crystals with direct gaps over 1.2 eV, it missed the refractive index measured below the gap by 3% on average, while Abbe numbers were about a quarter too high, and absorption near the edge was often only half the measured."}, "notes": ["The remaining notes are on the crystal's structure and ground state.", "The gap in r²SCAN is typically 20 to 30% too narrow, by our tests."], "structure": {"origin_choice": 2, "cell": {"a": 5.668, "b": 6.084, "c": 5.526}, "sites": [["Rb", "2a", 0.25, 0.25, 0.1104], ["Na", "4e", 0.25, 0.5187, 0.6343], ["B", "2b", 0.25, 0.75, 0.2133], ["O", "2b", 0.25, 0.75, 0.9639], ["O", "4f", 0.5398, 0.25, 0.655]], "relaxed_in": "r²SCAN", "starting_structure": "a measured one from the Crystallography Open Database"}, "values": {"refractive_index_at_long_wavelengths": 1.58, "electronic_permittivity": 2.48, "refractive_index_at_589_nm": 1.59, "refractive_index_at_589_nm_by_polarisation": {"along a": 1.59, "along b": 1.57, "along c": 1.61}, "birefringence_at_long_wavelengths": 0.037, "birefringence_at_589_nm": 0.04, "abbe_number": 57, "onset_of_direct_absorption_at_1_per_μm_eV": 5.83, "onset_above_band_gap_eV": 0.98, "onset_of_direct_absorption_at_10_per_μm_eV": 7.3, "direct_absorption_at_589_nm_per_μm": 0, "efficiency_of_an_ideal_solar_cell_0.5_μm_thick_by_direct_absorption_percent": 0.0}, "ground_state": {"method": "r²SCAN", "program": "dft", "energy_above_hull_meV_per_atom": 0, "magnetic_order": "none"}, "notes_on_the_results": {"notes": ["Every transition is moved up by 1.02 eV, which makes the least direct gap 5.11 eV, as in HSE06. The band gap in HSE06 is 4.85 eV, and without phonons nothing is absorbed between the two.", "The transition across r²SCAN's least direct gap, at Γ, is forbidden or nearly so: its Kane energy 2|p|²/m is under 0.01 eV. The first transition at that point whose mean Kane energy is 1 eV or more lies 0.66 eV higher.", "Direct absorption that is under 1 per μm, but can still matter in a thick piece, begins at the least direct gap of 5.11 eV.", "Some polarisation reaches 1 per μm at 5.78 eV, and at 6.78 eV all of them do, a spread of 1.00 eV. By axis, it is first reached at 5.78 eV along a, 6.78 eV along b and 6.16 eV along c.", "Up to 12 eV, the mean ε₂, smoothed, has peaks of 4.4 at 9.3 eV and 2.4 at 10.8 eV.", "The onsets share the error of HSE06's gap. In our tests on crystals other than halides to which it gave 4 to 6 eV, HSE06 missed 14 measured band gaps by 0.4 eV on average, nearly always too narrow, and 28 edges of absorption by as much, either way."]}, "run_times": {"this_property": ["HSE06 single point with band energies (14 atoms, 36 k-points, bands at 4 k-points): 12 s on 16 vCPUs (AMD EPYC).", "r²SCAN single point with independent-particle optics, 2 runs (14 atoms, 96 k-points): 14 s (1 k-point for the optics, 25 empty bands) and 2.9 min (42 empty bands) on 4 vCPUs (AMD EPYC).", "Together these used 16 vCPU-minutes."]}}